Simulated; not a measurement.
{"formula": "C18H26N2O10P2", "space_group": "P-1", "property": "relaxed structure and formation energy", "method": {"name": "r²SCAN+rVV10", "program": "dft", "known_error": "On molecular and organic crystals with hydrogen in our tests, none with a Hubbard U, it put 14 formation energies 0.1 eV per atom below their measured enthalpies, and made volumes 5% too small, on average. Its competing phases and elements may have used any of our builds. Put on one zero, their energies agreed within 0.13 meV per atom in nine of ten, but about one magnetic run in fifty ended in another state."}, "notes": ["The hull is built from a list of measured and predicted phases of these elements, in the same method. Most of those were relaxed by a learned potential and then loosely by DFT, which in a few left the potential's cell as it was.", "The formation energy leaves out zero-point energy, which matters with so much hydrogen, and in our tests those of compounds rich in N–H bonds lay 0.06 to 0.19 eV per atom below their measured enthalpies.", "The cohesive energy is relative to free atoms, and not to free molecules.", "An organic compound can lie far above the hull and still keep, since its bonds change only over high barriers.", "The groups are judged by their atoms' distances, and leave out bonds to metals.", "A label such as C1 counts that element's sites, in the structure's order.", "The formation energy is relative to graphite, H₂ molecules, black P (measured enthalpies usually start from red P or else from white P, which lies higher), O₂ molecules and N₂ molecules.", "Our list of phases has no other structure of this formula, so none was compared.", "In a crystal of molecules, the gap in r²SCAN+rVV10 was typically 35 to 45% narrower than by G₀W₀ in our tests."], "structure": {"cell": {"a": 7.482, "b": 8.622, "c": 8.642, "alpha": 72.52, "beta": 74.46, "gamma": 88.53}, "sites": [["C", "2i", -0.0115, 0.4756, 0.2655], ["C", "2i", 0.0077, 0.3107, 0.3041], ["C", "2i", 0.0974, 0.9736, 0.5067], ["C", "2i", 0.1087, 0.7933, 0.5474], ["C", "2i", 0.2368, 0.7239, 0.4412], ["C", "2i", 0.2508, 0.5574, 0.4852], ["C", "2i", 0.3021, 0.7849, 0.9112], ["C", "2i", 0.39, 0.6512, 0.842], ["C", "2i", 0.4005, 0.9522, 0.8202], ["H", "2i", 0.0708, 0.5618, 0.1513], ["H", "2i", 0.0732, 0.9672, 0.125], ["H", "2i", 0.1109, 0.2639, 0.2176], ["H", "2i", 0.1463, 0.3362, 0.672], ["H", "2i", 0.1276, 0.0124, 0.6072], ["H", "2i", 0.1564, 0.7843, 0.9084], ["H", "2i", 0.202, 0.0344, 0.3896], ["H", "2i", 0.3003, 0.7499, 0.0442], ["H", "2i", 0.3292, 0.7977, 0.3241], ["H", "2i", 0.3485, 0.4964, 0.4085], ["H", "2i", 0.3579, 0.4127, 0.8924], ["H", "2i", 0.4239, 0.9822, 0.6836], ["H", "2i", 0.4636, 0.0468, 0.1559], ["P", "2i", 0.2713, 0.1119, 0.8863], ["O", "2i", 0.1098, 0.1458, 0.806], ["O", "2i", 0.1891, 0.0424, 0.0853], ["O", "2i", 0.3093, 0.5069, 0.9384], ["O", "2i", 0.4021, 0.2567, 0.8468], ["O", "2i", 0.4836, 0.3264, 0.2865], ["N", "2i", 0.1382, 0.4627, 0.63]], "relaxed_in": "r²SCAN+rVV10", "before_relaxation": {"source": "a measured one from the Crystallography Open Database", "space_group": "P-1", "cell": {"a": 7.565, "b": 8.647, "c": 9.008, "alpha": 72.63, "beta": 73.18, "gamma": 87.39}, "sites": [["C", "2i", 0.0006, 0.4714, 0.2573], ["C", "2i", 0.0144, 0.3061, 0.3019], ["C", "2i", 0.0962, 0.9712, 0.5033], ["C", "2i", 0.1033, 0.7892, 0.5519], ["C", "2i", 0.2297, 0.7109, 0.4545], ["C", "2i", 0.2383, 0.5446, 0.5049], ["C", "2i", 0.3083, 0.7813, 0.9071], ["C", "2i", 0.3955, 0.6481, 0.8366], ["C", "2i", 0.4042, 0.9483, 0.8184], ["H", "2i", 0.0799, 0.5365, 0.1574], ["H", "2i", 0.1005, 0.9801, 0.0991], ["H", "2i", 0.1035, 0.2569, 0.2337], ["H", "2i", 0.13, 0.3519, 0.6776], ["H", "2i", 0.1332, 0.0119, 0.5822], ["H", "2i", 0.1779, 0.7878, 0.9053], ["H", "2i", 0.186, 0.0176, 0.3952], ["H", "2i", 0.3082, 0.7516, 0.0221], ["H", "2i", 0.3098, 0.7726, 0.3533], ["H", "2i", 0.3254, 0.4916, 0.4392], ["H", "2i", 0.3575, 0.4342, 0.883], ["H", "2i", 0.4252, 0.9702, 0.7002], ["H", "2i", 0.4735, 0.0517, 0.162], ["P", "2i", 0.2728, 0.1084, 0.8824], ["O", "2i", 0.1114, 0.1404, 0.8094], ["O", "2i", 0.1936, 0.0423, 0.0742], ["O", "2i", 0.3137, 0.5055, 0.9278], ["O", "2i", 0.4008, 0.2525, 0.8393], ["O", "2i", 0.4794, 0.3304, 0.2871], ["N", "2i", 0.1237, 0.4581, 0.6466]]}}, "values": {"formation_energy_eV_per_atom": -0.556, "energy_above_hull_meV_per_atom": 146, "cohesive_energy_eV_per_atom": 4.77, "band_gap_eV": 3.45, "gap_is_direct": false, "least_direct_gap_eV": 3.47, "density_g_per_cm3": 1.6, "volume_Å3_per_atom": 8.82, "magnetic_order": "none", "covalent_groups_of_non_metals_per_formula_unit": {"C12H14N2": 1, "C3H6O5P": 2}, "dimensions_of_bonding": 0, "is_polar": false, "nearest_neighbours_Å": {"H–O": 1.01, "H–N": 1.05, "C–H": 1.08, "C–O": 1.22, "C–C": 1.37, "P–O": 1.5}, "neighbours": {"C1 and C6": "1 H at 1.08 to 1.09 Å, 1 N at 1.34 Å and 1 C at 1.37 to 1.38 Å (N–C–C 119 to 121°)", "C2 and C5": "1 H at 1.08 Å and 2 C at 1.37 to 1.40 Å (C–C–C 119 to 120°)", "C3 and C7": "2 H at 1.09 to 1.10 Å (106 to 108° apart) and 2 C at 1.49 to 1.54 Å (C–C–C 112 to 114°)", "C4": "3 C (2 at 1.40 and 1 at 1.49 Å)", "C8": "2 O at 1.22 and 1.32 Å (125° apart) and 1 C at 1.51 Å", "C9": "2 H at 1.09 Å (107° apart), 1 C at 1.52 Å and 1 P at 1.81 Å (C–C–P 113°)", "H1, H3, H5, H6, H7, H8, H9, H10, H12 and H13": "1 C at 1.08 to 1.10 Å", "H2 and H11": "1 O at 1.01 to 1.03 Å, facing 1 O at 1.52 to 1.57 Å (O–H···O 170 to 177°)", "H4": "1 N at 1.05 Å, facing 1 O at 1.68 Å (N–H···O 158°)", "P": "3 O (1 at 1.50, 1 at 1.53 and 1 at 1.59 Å) and 1 C at 1.81 Å", "O1 and O4": "1 P at 1.50 to 1.53 Å", "O2": "1 H at 1.01 Å and 1 P at 1.59 Å", "O3": "1 H at 1.03 Å and 1 C at 1.32 Å", "O5": "1 C at 1.22 Å", "N": "1 H at 1.05 Å and 2 C at 1.34 Å (C–N–C 122°)"}, "lowest_mixture_of_other_formulas": [{"formula": "NH4H2PO4", "space_group": "Fdd2", "share_of_atoms": 0.414, "formation_energy_eV_per_atom": -1.296, "structure_is_from": "the Materials Project"}, {"formula": "C", "share_of_atoms": 0.267}, {"formula": "CH4", "space_group": "I-43m", "share_of_atoms": 0.215, "formation_energy_eV_per_atom": -0.258, "structure_is_from": "the Materials Project"}, {"formula": "H2O", "space_group": "R-3", "share_of_atoms": 0.103, "formation_energy_eV_per_atom": -1.067, "structure_is_from": "the Materials Project"}], "energy_above_that_mixture_meV_per_atom": 146}, "measured": ["Measured at 150 K: a = 7.565 Å, b = 8.647 Å, c = 9.008 Å, α = 72.63°, β = 73.18° and γ = 87.39° (Bowes et al., Acta Crystallographica B, 2003; COD 2103863). The relaxed volume is 4.9% smaller. In the measured cell, the relaxed fractional coordinates put every atom but H within 0.18 Å of its measured place, and every H within 0.29 Å. A measured place of H is often rough, above all where it was found with X-rays, which hardly see H and put it too near the atom that it is bonded to."], "notes_on_the_results": {"notes": ["DFT reaches this structure both by itself and after a learned potential has taken the relaxation's first steps. No distortion of lower symmetry was looked for, except any that an order of spins or orbitals brings, so the crystal may be unstable against one.", "The strongest bonds, judged by their lengths, form separate C₁₂H₁₄N₂ and C₃H₆PO₅ groups, and the shortest contact between those is H–O at 1.52 Å. That joins two of one kind of part, and not parts of different kinds. Between atoms other than H it is O–O at 2.53 Å.", "No moments survive from a start with parallel spins.", "The band gap is indirect, from the zone-boundary point k = (0.5, −0.5, 0) to the zone-boundary point k = (0, 0.5, 0). The least direct gap lies at the zone-boundary point k = (0, 0.5, 0). Here k is in the reciprocal axes of the conventional cell."]}, "run_times": {"relaxation_and_ground_state": ["The learned potential PET-MAD, first guess at the structure, which DFT may not use (58 atoms): 40 s on 4 vCPUs (AMD EPYC).", "r²SCAN+rVV10 single point, 2 runs (58 atoms, 18 k-points, spin-polarised): 11 to 13 s each on 16 vCPUs (AMD EPYC).", "r²SCAN+rVV10 relaxation, 4 runs (58 atoms): from 13 s (18 k-points, 7 steps) to 29 s (18 k-points, 14 steps) on 16 vCPUs (AMD EPYC), summing to 84 s.", "r²SCAN+rVV10 single point with band energies, 3 runs (58 atoms, 18 k-points): from 10 s (bands at 15 k-points) to 21 s (bands at 86 k-points) on 16 vCPUs (AMD EPYC), summing to 45 s.", "Together these used 43 vCPU-minutes."]}}